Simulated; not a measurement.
{"material": "amorphous SiO₂/largely crystalline HfO₂ with an oxide layer of 75% Ho and 25% Ti", "family": "dipole layers between amorphous silica and largely crystalline hafnia", "design": {"dopant": "Ti", "codopant": "Ho", "share": 75}, "added_cations_1e14_per_cm2": {"Ho": 5.44, "Ti": 1.81}, "method": "Learned potentials made this structure. NEP89 quenched the two films, and PET-MAD relaxed them, and then, with every mass set to 25 u, melted the middle of the stack at 5000 K, held it at 3200 K for 4.5 ps, cooled it to 1400 K in 9 ps and then to 100 K, and relaxed it. r²SCAN in our DFT code at 500 eV (PAW, Γ point, dipole correction) then relaxed it for up to 12 steps, towards 0.12 eV/Å. Atoms tagged 0 stayed where the potentials put them, and those tagged 2 moved as one body. The undoped stacks' and crystalline oxides' values were calculated beforehand in our DFT code, with the same PAW files. A threshold shift is the vacuum step of a blank, which is the same stack with a layer of HfO₂, less this stack's. The learned potential is poor for open 4f shells, so it melted Y in place of Ho, and only the DFT relaxation tells the two apart. There Ho is trivalent, with its 4f electrons held in the core, so their levels are left out of the gap.", "check_against_measurements": "This method missed its check: for six elements, differences between mean shifts were 0.32 V off, where 0.25 was allowed and predicting no change gives 0.44. That supports a large change's direction, and not its size. The other quantities are unchecked. No measured shift was compared for Ho. Measured with Ti alone, in other stacks: about +0.25 V for 1 nm of its oxide (Maeng et al., Applied Physics Letters 96, 082905, 2010).", "limits": "There is no silicon channel, gate metal or fixed charge, and the layer was put at the interface by hand. The potentials have no explicit long-range electrostatics. PET-MAD's energies favour large dipoles more than r²SCAN's do, so it probably exaggerates differences between layers. The slab's free faces can set its gap. The melt's height is fixed by an assumed volume for each oxide, which the added thickness mostly repeats.", "note": "This is one small glass. Its step scatters from glass to glass by 0.6 to 1.2 V, depending on the layer, so only the mean of many is a prediction. A state's shares are as our DFT code divides it among the atoms, and another division would give other shares.", "caution": "Some of these results are doubtful; see the notes after them.", "zero_of_the_shifts": "The blank only adds HfO₂ to HfO₂, which should shift nothing, yet its vacuum step lies 0.26 ± 0.05 V from that of the stack with no layer, for an unknown cause. So the zero of these shifts is unsure by about that much, and those from the blank were mostly more negative than the measured ones. This layer's mean shift is negative from the blank and positive from the stack with no layer, so the calculation doesn't show which way it moves a threshold.", "threshold_shift_of_all_cells_V": {"mean": -0.199, "standard_error": 0.074, "cells": 127, "mean_from_the_stack_with_no_layer": 0.061}, "r2SCAN": {"vacuum_step_hafnia_less_silica_eV": -2.279, "slab_gap_eV": 3.2, "highest_filled_state_shares": {"Si": 0.03, "O": 0.96, "Hf": 0.0, "Ho": 0.01, "Ti": 0.0}, "lowest_empty_state_shares": {"Si": 0.01, "O": 0.21, "Hf": 0.02, "Ho": 0.01, "Ti": 0.76}, "threshold_shift_V": 0.751, "largest_force_left_eV_per_angstrom": 0.073, "dopants": {"Ho": {"effective_coordination_number": 5.34, "oxygen_bond_angstrom": 2.251, "share_of_its_oxygens_on_Si": 0.42, "share_of_its_oxygens_on_Hf": 0.58}, "Ti": {"effective_coordination_number": 3.87, "oxygen_bond_angstrom": 1.825, "share_of_its_oxygens_on_Si": 0.43, "share_of_its_oxygens_on_Hf": 0.43}}, "Si_O_Si_bridges": 40, "oxygens_on_one_Si": 16, "O_O_bonds": 0}, "structure_from_the_learned_potentials": {"cell_angstrom": [10.5, 10.5, 29.0], "elements": "Si O O O O O O O O O Si O Si O O Si Si Si O O O O Si O O O O O Si O O Si O O O Si Si O O O O O O O O Si O Si O O Si Si Si O Si Si Si Si O O Si O O Si O O O Si O O Si O O O Hf Hf Hf O O Hf Hf O O O O Hf O O O Hf O O Hf O O O Hf O O Hf Hf Hf O Hf O O O O Hf O Hf O O O Hf Hf O O O O Hf O Hf O Hf O O O O Hf O O O O O O O Hf O O O O Hf Hf O Ho O Ti O O O Ho Ti O O O O Ho O O Ho O Ho O Ho", "tags": "101111111000101100001001001001001111110001001000101111111000110011000111211211111111222211121212121221211221222221112122212122121222112111211222111111111111111111111", "positions_angstrom": [[9.397, 2.126, 11.164], [1.604, 3.578, 8.638], [6.65, 0.312, 12.205], [2.716, 3.566, 10.84], [7.85, 5.751, 12.381], [8.105, 9.78, 9.946], [7.406, 8.276, 11.968], [3.962, 6.035, 10.708], [5.562, 9.276, 10.489], [5.848, 6.997, 9.001], [1.526, 3.075, 7.105], [8.261, 9.441, 5.374], [1.748, 2.48, 17.107], [1.726, 1.472, 7.04], [9.859, 7.303, 11.922], [0.912, 7.552, 11.508], [8.939, 3.014, 6.02], [4.393, 4.19, 7.047], [9.164, 0.213, 7.497], [5.529, 4.785, 5.989], [4.547, 1.237, 10.332], [5.599, 0.946, 6.203], [9.341, 0.075, 5.88], [6.396, 5.821, 16.335], [7.541, 5.536, 7.558], [2.897, 3.779, 6.442], [0.284, 3.161, 17.179], [0.413, 10.182, 5.618], [8.28, 0.438, 8.818], [8.478, 4.396, 14.99], [4.138, 5.215, 8.28], [7.196, 8.347, 6.006], [1.42, 6.081, 10.921], [5.898, 4.411, 10.177], [1.785, 7.845, 12.823], [10.153, 0.648, 13.676], [1.624, 9.846, 9.513], [8.21, 2.994, 11.911], [1.435, 9.415, 7.858], [3.192, 10.084, 5.969], [8.231, 4.339, 5.317], [3.542, 10.486, 14.986], [5.116, 2.912, 7.743], [6.744, 0.899, 8.532], [8.281, 6.779, 9.862], [7.1, 5.345, 5.999], [7.702, 2.66, 7.044], [7.386, 6.855, 8.502], [1.49, 1.037, 9.768], [7.171, 6.848, 5.319], [1.554, 2.705, 10.031], [5.037, 5.644, 9.57], [2.669, 1.222, 14.414], [8.921, 1.663, 9.686], [4.461, 10.238, 9.798], [8.359, 7.021, 11.481], [6.997, 9.632, 11.146], [1.708, 10.411, 6.601], [7.702, 8.119, 7.536], [9.097, 1.572, 5.228], [8.621, 9.077, 15.279], [2.992, 5.056, 12.923], [4.488, 10.1, 8.198], [6.295, 1.896, 7.341], [0.739, 8.779, 10.372], [3.8, 2.061, 13.552], [5.653, 8.899, 6.024], [4.717, 10.113, 6.589], [10.487, 3.394, 6.531], [4.0, 4.876, 15.435], [2.724, 5.177, 11.347], [3.063, 9.523, 10.155], [4.738, 6.055, 23.771], [5.082, 7.842, 17.762], [4.649, 5.778, 17.173], [6.176, 9.558, 22.245], [10.241, 4.139, 19.017], [6.064, 3.669, 13.482], [7.811, 7.393, 17.989], [2.731, 0.496, 19.588], [4.645, 7.783, 19.752], [3.219, 9.043, 19.369], [10.337, 5.779, 17.367], [6.316, 6.212, 20.17], [2.296, 6.057, 23.72], [0.926, 2.557, 22.239], [9.988, 9.556, 23.771], [5.062, 0.808, 21.953], [8.954, 5.611, 19.87], [1.257, 6.874, 18.108], [5.332, 2.527, 16.111], [10.31, 7.807, 21.957], [8.14, 1.213, 19.715], [5.063, 7.806, 21.958], [8.254, 4.146, 17.821], [10.312, 4.308, 21.955], [8.481, 7.551, 19.813], [2.296, 2.557, 23.713], [1.188, 5.48, 19.707], [8.842, 4.305, 23.348], [6.179, 2.556, 22.25], [7.225, 4.406, 19.6], [9.988, 6.056, 23.771], [8.344, 5.945, 16.472], [3.612, 6.041, 19.163], [5.062, 4.305, 21.957], [2.338, 0.804, 21.758], [8.906, 3.021, 20.051], [0.927, 6.058, 22.245], [2.296, 9.56, 23.718], [3.59, 4.304, 23.345], [7.547, 2.559, 23.727], [7.59, 4.302, 21.764], [6.06, 9.219, 20.049], [2.91, 4.113, 19.731], [10.419, 9.869, 18.346], [7.59, 0.812, 21.764], [1.188, 2.898, 20.008], [7.589, 7.806, 21.763], [4.737, 9.556, 23.769], [3.59, 0.805, 23.343], [7.049, 1.208, 17.941], [6.176, 6.055, 22.247], [2.766, 6.778, 16.687], [3.591, 7.805, 23.347], [7.546, 9.56, 23.718], [1.754, 0.991, 17.844], [2.34, 4.308, 21.759], [4.385, 8.061, 14.807], [8.841, 7.806, 23.347], [9.99, 2.555, 23.768], [10.31, 0.806, 21.953], [10.339, 7.906, 19.159], [5.392, 4.248, 18.436], [4.737, 2.554, 23.772], [6.426, 2.493, 20.061], [3.826, 2.26, 19.781], [5.23, 2.155, 18.17], [7.547, 6.058, 23.72], [9.762, 0.871, 12.113], [8.544, 9.679, 19.455], [2.339, 7.806, 21.763], [0.927, 9.557, 22.243], [8.842, 0.806, 23.348], [0.967, 10.096, 20.083], [5.366, 9.677, 13.888], [2.776, 3.567, 17.766], [4.64, 3.368, 14.705], [9.552, 9.697, 14.108], [4.393, 0.345, 17.966], [1.273, 8.802, 17.25], [5.691, 2.635, 11.351], [7.827, 4.231, 13.306], [9.501, 1.744, 14.641], [9.015, 9.712, 16.735], [9.601, 1.235, 18.34], [1.3, 0.708, 13.735], [8.778, 2.309, 16.529], [2.296, 2.299, 15.588], [8.744, 7.474, 15.273], [2.843, 6.661, 14.302], [0.216, 3.025, 10.911], [3.388, 9.09, 16.744], [7.007, 9.536, 15.293], [6.825, 9.398, 17.724]]}, "structure_after_r2SCAN": {"cell_angstrom": [10.5, 10.5, 29.0], "elements": "Si O O O O O O O O O Si O Si O O Si Si Si O O O O Si O O O O O Si O O Si O O O Si Si O O O O O O O O Si O Si O O Si Si Si O Si Si Si Si O O Si O O Si O O O Si O O Si O O O Hf Hf Hf O O Hf Hf O O O O Hf O O O Hf O O Hf O O O Hf O O Hf Hf Hf O Hf O O O O Hf O Hf O O O Hf Hf O O O O Hf O Hf O Hf O O O O Hf O O O O O O O Hf O O O O Hf Hf O Ho O Ti O O O Ho Ti O O O O Ho O O Ho O Ho O Ho", "tags": "101111111000101100001001001001001111110001001000101111111000110011000111211211111111222211121212121221211221222221112122212122121222112111211222111111111111111111111", "positions_angstrom": [[9.419, 2.211, 11.059], [1.604, 3.578, 8.638], [6.754, 0.516, 11.983], [2.734, 3.578, 10.818], [7.758, 5.921, 12.3], [8.147, 9.74, 9.875], [7.449, 8.443, 11.972], [3.966, 6.049, 10.711], [5.545, 9.315, 10.544], [5.848, 6.997, 9.001], [1.526, 3.075, 7.105], [8.261, 9.441, 5.374], [2.018, 2.769, 16.647], [1.726, 1.472, 7.04], [9.874, 7.334, 11.912], [0.915, 7.578, 11.447], [8.939, 3.014, 6.02], [4.393, 4.19, 7.047], [9.164, 0.213, 7.497], [5.529, 4.785, 5.989], [4.463, 1.232, 10.287], [5.599, 0.946, 6.203], [9.341, 0.075, 5.88], [6.687, 6.093, 15.946], [7.541, 5.536, 7.558], [2.897, 3.779, 6.442], [0.548, 3.428, 16.726], [0.413, 10.182, 5.618], [8.28, 0.438, 8.818], [8.657, 4.473, 14.72], [4.138, 5.215, 8.28], [7.196, 8.347, 6.006], [1.418, 6.087, 10.907], [5.895, 4.41, 10.156], [1.834, 7.937, 12.707], [10.466, 0.743, 13.407], [1.61, 9.855, 9.494], [8.257, 3.081, 11.82], [1.435, 9.415, 7.858], [3.192, 10.084, 5.969], [8.231, 4.339, 5.317], [3.874, 10.692, 14.602], [5.116, 2.912, 7.743], [6.744, 0.899, 8.532], [8.297, 6.868, 9.849], [7.1, 5.345, 5.999], [7.702, 2.66, 7.044], [7.386, 6.855, 8.502], [1.491, 1.042, 9.765], [7.171, 6.848, 5.319], [1.579, 2.708, 10.015], [5.038, 5.64, 9.566], [2.976, 1.382, 13.972], [8.906, 1.702, 9.622], [4.42, 10.231, 9.791], [8.372, 7.153, 11.45], [7.031, 9.732, 11.041], [1.708, 10.411, 6.601], [7.702, 8.119, 7.536], [9.097, 1.572, 5.228], [8.913, 9.201, 14.941], [2.994, 5.049, 12.911], [4.488, 10.1, 8.198], [6.295, 1.896, 7.341], [0.697, 8.793, 10.323], [4.033, 2.238, 13.075], [5.653, 8.899, 6.024], [4.717, 10.113, 6.589], [10.487, 3.394, 6.531], [4.243, 5.196, 15.159], [2.724, 5.178, 11.325], [3.04, 9.486, 10.138], [5.049, 6.354, 23.326], [5.384, 8.154, 17.371], [4.964, 6.094, 16.806], [6.488, 9.857, 21.8], [10.549, 4.406, 18.623], [6.082, 3.848, 13.27], [8.099, 7.639, 17.581], [3.008, 0.803, 19.135], [4.913, 8.1, 19.346], [3.475, 9.325, 18.894], [10.644, 6.031, 16.985], [6.624, 6.52, 19.734], [2.607, 6.356, 23.275], [1.238, 2.856, 21.794], [10.3, 9.856, 23.326], [5.373, 1.107, 21.508], [9.263, 5.885, 19.461], [1.525, 7.158, 17.751], [5.426, 2.806, 15.759], [10.622, 8.107, 21.512], [8.435, 1.492, 19.276], [5.374, 8.105, 21.513], [8.546, 4.411, 17.453], [10.623, 4.607, 21.51], [8.774, 7.817, 19.39], [2.607, 2.857, 23.268], [1.487, 5.768, 19.328], [9.154, 4.605, 22.903], [6.491, 2.856, 21.804], [7.514, 4.693, 19.187], [10.3, 6.356, 23.326], [8.621, 6.142, 16.104], [3.926, 6.34, 18.822], [5.373, 4.605, 21.512], [2.649, 1.104, 21.312], [9.218, 3.283, 19.643], [1.239, 6.357, 21.8], [2.608, 9.86, 23.273], [3.901, 4.604, 22.9], [7.858, 2.859, 23.282], [7.901, 4.602, 21.319], [6.324, 9.554, 19.625], [3.246, 4.401, 19.295], [10.695, 10.134, 17.914], [7.901, 1.112, 21.319], [1.498, 3.17, 19.593], [7.9, 8.106, 21.318], [5.048, 9.855, 23.324], [3.901, 1.104, 22.898], [7.341, 1.475, 17.496], [6.488, 6.355, 21.802], [3.042, 7.066, 16.404], [3.902, 8.104, 22.901], [7.858, 9.86, 23.273], [2.054, 1.288, 17.381], [2.651, 4.608, 21.314], [4.559, 8.171, 14.534], [9.153, 8.105, 22.902], [10.302, 2.855, 23.323], [10.622, 1.106, 21.508], [10.628, 8.2, 18.762], [5.643, 4.527, 18.057], [5.049, 2.854, 23.326], [6.731, 2.777, 19.633], [4.119, 2.545, 19.351], [5.523, 2.409, 17.755], [7.858, 6.357, 23.275], [9.852, 0.931, 11.927], [8.815, 9.95, 19.044], [2.651, 8.106, 21.318], [1.238, 9.856, 21.798], [9.154, 1.106, 22.902], [1.262, 10.39, 19.645], [5.639, 9.66, 13.588], [2.988, 3.881, 17.35], [4.614, 3.621, 14.402], [9.924, 9.78, 13.833], [4.67, 0.62, 17.562], [1.537, 9.082, 16.813], [5.622, 2.613, 11.305], [7.829, 4.355, 13.108], [9.92, 1.826, 14.433], [9.261, 9.853, 16.395], [9.892, 1.5, 17.905], [1.609, 0.832, 13.334], [9.054, 2.586, 16.143], [2.634, 2.554, 15.125], [9.067, 7.607, 14.882], [2.954, 6.824, 14.126], [0.23, 3.114, 10.836], [3.652, 9.35, 16.391], [7.291, 9.63, 14.944], [7.126, 9.658, 17.333]]}, "notes_on_the_results": {"known_limit": "Where our DFT code holds a lanthanide's 4f shell in the core, it uses pslibrary's PAW files with an added f projector. That projector was set by agreement with VASP, so a repeat in VASP isn't wholly independent. "}, "run_times": ["melt and quench of 2 cells with the learned potential PET-MAD, 64 runs (165 atoms): 2,099 to 6,058 s each on 4 vCPUs (AMD EPYC, Intel Xeon).", "r²SCAN relaxation in our DFT code, 128 runs (165 atoms): 140 to 911 s each on 16 vCPUs (AMD EPYC, Intel Xeon).", "HSE06 single point in our DFT code, 4 runs (165 atoms): 481 to 736 s each on 16 vCPUs (AMD EPYC)."]}